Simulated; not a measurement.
{"fragment": "Al(CH3)3", "formula": "AlC3H9", "face": "RhAl(110)", "about": "Part of a network of reactions for the thermal atomic layer deposition of RhAl on itself. The slab was cut from the crystal at rev-vdW-DF2's lattice (a = 2.990 Å), and is 6.4 Å thick, with its lowest 50% of atoms held and Al and Rh outermost. In rev-vdW-DF2 it had the lowest surface energy of 8 endings of 5 low-index faces that aren't polar, each in its smallest cell, at chemical potentials midway between those of the film's equilibria with its two neighbouring solids. In rev-vdW-DF2's tests of this slab with Cl, CO and an adatom, a finer k-mesh than the energies' moved an energy of adsorption by up to 0.04 eV (2.3%), a wider cell (where the site was the same) by 0.009 eV (0.5%), and more held layers by 0.06 eV (3.7%), where the percentages are of those energies' mean size.", "method": "Plane-wave PAW DFT. rev-vdW-DF2 made the structures and vibrations, from starts that learned potentials proposed, and r²SCAN+rVV10, optB88-vdW and RPBE are single points on those structures. optB88-vdW is close kin to rev-vdW-DF2, so their agreement shows little, and RPBE has no dispersion, so it binds large fragments too weakly. A star marks what is adsorbed. Each fragment is alone in its cell on a clean face, where a film that grows is crowded and rough. Energies are electronic, with no zero-point energy unless they say so. The slab is Al32Rh32, with its lowest 32 atoms held, in a cell of 1.01 nm² by 25 Å, with a dipole correction. Its k-mesh is 2×2 shifted for structures and 3×3 for energies, which are extrapolated from a Gaussian smearing of 0.2 eV. Each energy had a search for lower electronic states. rev-vdW-DF2's also tested for a magnet, and the other methods have spin only where it found one. Free molecules and solids were relaxed in rev-vdW-DF2 too, in cells and meshes of their own, and each method has one cutoff for them and the slab. Atoms count as bonded within 1.22 times the sum of their covalent radii plus 0.1 Å, and hollows of different stacking aren't told apart. Wavenumbers are with the slab held still, so by the reduced mass the stretch of a bond to one of its atoms is too low, by up to about half where that atom is much the lighter.", "search": "The learned potential PET-MAD relaxed 112 starts, which were made by bringing the free molecule down onto the face, and as that could put its centre on the slab, 48 more that were docked. It then tried 64 changes to the lowest. Another learned potential relaxed 144 more starts. DFT relaxed 3 of the proposed structures.", "known_errors": ["Against 9 binding energies of H, O and small molecules on Ru, Rh and Ir, derived from measurements, the mean absolute error was 0.33 eV (29% of the mean size) in rev-vdW-DF2, 0.49 (43%) in r²SCAN+rVV10, 0.33 (29%) in optB88-vdW and 0.29 (25%) in RPBE. In rev-vdW-DF2, all of them were too strong. RPBE's error is mostly that of NH₃ and two alkanes, which it binds too weakly or not at all. In rev-vdW-DF2, 7 differences between them of over 0.2 eV (0.61 on average) were 25% off, and 100% had the right sign. So rev-vdW-DF2 missed our pass mark (0.2 eV and 25%, with differences under 50% off and 85% right in sign). Trends between faces are barely tested. No measured case had a halogen, a precursor or a large ligand, or was on Mo or a compound.", "In all 26 whole reactions that were checked against tabulated enthalpies (of metal halides, carbonyls and RuO₄), all four methods put the way from the gaseous precursor to the film too far uphill, by a mean 1.6 to 1.9 eV a molecule (47% to 57% of the mean size). Their spread doesn't show this error, and how it's shared among the steps is unknown.", "A random 75 early fragments were searched again, about three times as hard and from another seed. In rev-vdW-DF2 that found a state over 0.1 eV lower (3% of a mean formation energy) in 6 of them, by at most 0.8 eV. The larger ones among them had had about 50 to 65 starts on PET-MAD, where later ones have 112."], "first_starts_that_became_something_else_on_PET-MAD": {"Al(CH3)2* + CH3*": 2}, "adsorption_energy_eV": {"reaction": "Al(CH3)3(g) → Al(CH3)3*", "rev-vdW-DF2": -1.47, "r²SCAN+rVV10": -1.67, "optB88-vdW": -1.43, "RPBE": -0.42, "range": "1.25 eV, 100% of their mean size (0.24 eV without RPBE)", "signs": "agree"}, "formation_energy_eV": {"reaction": "Al(solid) + 3 CH4(g) → Al(CH3)3* + 1.5 H2(g)", "rev-vdW-DF2": 0.54, "r²SCAN+rVV10": 0.51, "optB88-vdW": 0.4, "RPBE": 1.68, "range": "1.28 eV, 164% of their mean size (0.14 eV without RPBE)", "signs": "agree"}, "desorption": {"about": "Whole, by detailed balance with an ideal gas, assuming that every collision sticks with no barrier, on 15 sites a nm². It may react sooner. The adsorbate's atoms vibrate harmonically on a rigid slab, with imaginary modes and those under 50 cm⁻¹ raised to that, which understates the entropy of what is loosely bound.", "°C": [200, 300, 400], "rev-vdW-DF2_zero_point_change_on_adsorbing_eV": 0.04, "free_energy_of_adsorption_at_10_Pa_eV": {"rev-vdW-DF2": [-0.1, 0.17, 0.44], "r²SCAN+rVV10": [-0.3, -0.03, 0.24], "optB88-vdW": [-0.06, 0.21, 0.48]}, "log10_rate_constant_per_s": {"rev-vdW-DF2": [2.9, 5.4, 7.2], "r²SCAN+rVV10": [0.7, 3.7, 5.7], "optB88-vdW": [3.3, 5.8, 7.5], "range": [2.6, 2.1, 1.8]}, "unbound_at_this_structure_or_too_weakly_bound_for_a_rate_in": ["RPBE"]}, "in_rev-vdW-DF2": {"bonded": "Al to 2 Al and 2 Rh; C to 1 Rh", "bonds_to_the_slab_Å": {"Al1–Rh(s)": [2.6, 2.7], "Al1–Al(s)": [2.99, 3.06], "C10–Rh(s)": [2.22]}, "own_bonds_Å": {"Al1–C2": 2.0, "Al1–C6": 1.99, "Al1–C10": 2.45}, "bader_charge_e": 0.28, "bader_charges_e": {"Al1": 2.1, "C2": -0.7, "C6": -0.7, "C10": -0.36}, "work_function_eV": {"clean": 5.05, "with_it": 4.91}, "d_band_centre_of_the_bonded_atoms_when_clean_eV": -1.61, "largest_move_of_a_slab_atom_Å": 0.24, "wavenumbers_cm-1": "41 72 83 107 124 133 146 153 161 195 228 240 381 543 562 605 616 631 676 694 717 1169 1175 1189 1382 1388 1390 1395 1396 1432 2869 2904 2905 2905 2971 2973 2984 2988 3001", "poses_and_their_eV_above_it_on_the_structures_mesh": [["Al to 2 Al and 2 Rh; C to 1 Rh", 0.0], ["Al to 1 Al and 2 Rh; C to 1 Rh (×2)", 0.24]], "structure_Å": "Al1 0.00 0.00 2.11; C2 -1.53 0.76 3.13; H3 -2.03 1.66 2.72; H4 -2.31 -0.01 3.23; H5 -1.20 1.01 4.15; C6 1.16 -1.19 3.20; H7 2.15 -1.43 2.77; H8 0.64 -2.14 3.37; H9 1.34 -0.72 4.18; C10 1.57 1.87 2.15; H11 0.72 1.94 2.86; H12 2.35 1.22 2.58; H13 1.98 2.90 2.17; Al(s) 1.89 -1.11 -0.03; Al(s) -1.60 1.36 -0.02; Rh(s) 1.04 1.40 0.04; Rh(s) -0.71 -1.07 -0.15"}, "run_times": ["a search for a fragment's poses with the learned potential PET-MAD (77 atoms): 638 s on 16 vCPUs (Intel Xeon).", "relaxations with a learned potential, and not DFT (77 atoms): 28 s on one shared H100.", "rev-vdW-DF2 relaxation of a slab, 4 runs (64 to 77 atoms): 21 to 226 s each on 16 vCPUs (AMD EPYC, Intel Xeon).", "rev-vdW-DF2 single point on a slab, with a search for lower electronic states, 3 runs (64 to 77 atoms): 12 to 448 s each on 16 vCPUs (AMD EPYC, Intel Xeon).", "r²SCAN+rVV10 single point on a slab, with a search for lower electronic states, 2 runs (64 to 77 atoms): 72 to 83 s each on 16 vCPUs (AMD EPYC).", "optB88-vdW single point on a slab, with a search for lower electronic states, 2 runs (64 to 77 atoms): 21 to 30 s each on 16 vCPUs (AMD EPYC).", "RPBE single point on a slab, with a search for lower electronic states, 2 runs (64 to 77 atoms): 18 to 54 s each on 16 vCPUs (AMD EPYC).", "rev-vdW-DF2 force constants of an adsorbate by finite differences in the DFT code, 3 runs (77 atoms): 276 to 797 s each on 16 vCPUs (AMD EPYC, Intel Xeon)."]}